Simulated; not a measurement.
{"formula": "C14H10Cl2N2O", "space_group": "P-1", "property": "spin–orbit splittings at the band edges", "method": {"name": "r²SCAN with spin–orbit coupling", "program": "dft", "known_error": "In our tests on 11 semiconductors with no atom heavier than tellurium, r²SCAN's split-off energies were typically 5% under the measured ones (in Carrier and Wei, arXiv:cond-mat/0403409), while its gaps are usually too narrow, and its spin splittings have had only one test against measurement (Sakano et al., arXiv:1205.3005)."}, "notes": ["The bands, and so the gap, were made self-consistent with spin–orbit coupling, with no atom moved.", "The crystal has an inversion, which with time reversal keeps every level twofold, so no band's spins are split.", "Coordinates of k are in the reciprocal axes of the conventional cell.", "The remaining notes are on the crystal's structure and ground state.", "In a crystal of molecules, the gap in r²SCAN+rVV10 was typically 35 to 45% narrower than by G₀W₀ in our tests."], "structure": {"cell": {"a": 7.68, "b": 9.11, "c": 9.741, "alpha": 102.77, "beta": 91.03, "gamma": 102.98}, "sites": [["C", "2i", 0.0162, 0.1739, 0.1881], ["C", "2i", 0.0146, 0.6819, 0.7506], ["C", "2i", 0.0571, 0.9543, 0.759], ["C", "2i", 0.1167, 0.6659, 0.6338], ["C", "2i", 0.1605, 0.9383, 0.6423], ["C", "2i", 0.1868, 0.7925, 0.5777], ["C", "2i", 0.3289, 0.3103, 0.9165], ["C", "2i", 0.3324, 0.1879, 0.6597], ["C", "2i", 0.3926, 0.3443, 0.0565], ["C", "2i", 0.3973, 0.2143, 0.8101], ["C", "2i", 0.4043, 0.3207, 0.5907], ["C", "2i", 0.4013, 0.8196, 0.0098], ["C", "2i", 0.4657, 0.8487, 0.1496], ["C", "2i", 0.4726, 0.7224, 0.9074], ["H", "2i", 0.0428, 0.4177, 0.2075], ["H", "2i", 0.03, 0.0659, 0.8045], ["H", "2i", 0.0987, 0.1607, 0.0991], ["H", "2i", 0.141, 0.5538, 0.5852], ["H", "2i", 0.2117, 0.2299, 0.4306], ["H", "2i", 0.2643, 0.7804, 0.4857], ["H", "2i", 0.2951, 0.8707, 0.9823], ["H", "2i", 0.3408, 0.4233, 0.1359], ["H", "2i", 0.3619, 0.405, 0.4194], ["H", "2i", 0.4215, 0.6969, 0.7983], ["O", "2i", 0.4624, 0.5781, 0.3524], ["N", "2i", 0.2318, 0.0649, 0.5843], ["N", "2i", 0.318, 0.3181, 0.4705], ["Cl", "2i", 0.1539, 0.3871, 0.8716], ["Cl", "2i", 0.3713, 0.9636, 0.2789]], "relaxed_in": "r²SCAN+rVV10", "starting_structure": "a measured one from the Crystallography Open Database"}, "values": {"r²SCAN_gap_without_the_coupling_eV": 2.87, "r²SCAN_gap_with_the_coupling_eV": 2.87, "valence_top_at": "near k = (0.46, 0.17, −0.08)", "conduction_bottom_at": "zone-boundary point k = (0, 0.5, −0.5)", "valence_spin_splitting_meV": 0, "valence_spin_splitting_coefficient_α_eV_Å": 0, "conduction_spin_splitting_meV": 0, "conduction_spin_splitting_coefficient_α_eV_Å": 0}, "ground_state": {"method": "r²SCAN+rVV10", "program": "dft", "energy_above_hull_meV_per_atom": 317, "magnetic_order": "none"}, "notes_on_the_results": {"notes": ["Without the coupling, neither edge is a threefold level that lies clear of the other bands, so no split-off energy is given.", "The remaining notes are on the crystal's structure and ground state.", "Its volume ends 6% smaller than in the measured structure from which it began. The calculation leaves out thermal and zero-point expansion."]}, "run_times": {"this_property": ["r²SCAN single point, 2 runs (58 atoms): 7 s (18 k-points) and 29 s (60 k-points) on 16 vCPUs.", "r²SCAN single point with band energies, 2 runs (58 atoms, 18 k-points): 11 s (bands at 56 k-points) and 34 s (bands at 80 k-points) on 16 vCPUs.", "r²SCAN+SOC single point with band energies (58 atoms, 18 k-points, with a search for the band edges over many further k-points): 20 s on 16 vCPUs (AMD EPYC).", "Together these used 27 vCPU-minutes."]}}